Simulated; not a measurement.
{"formula": "LiCuVO4", "space_group": "Imma", "property": "lattice thermal conductivity", "of": {"temperature_K": 600}, "method": {"name": "the phonons' Boltzmann equation with three-phonon, four-phonon and isotope scattering but none by spins, and wave-like tunnelling between branches, on forces from r²SCAN", "program": "The DFT code, phono3py 4.13 and FourPhonon 1.3, with our own scripts for the force constants", "known_error": "In our tests near 300 K, some in PBEsol, crystals that were too anharmonic for this method or had imaginary modes came out at 0.3 to 4 times the measured value."}, "notes": ["An element's sites are numbered in the order in which the structure lists them.", "Wavevectors q are in the reciprocal axes of the conventional cell.", "The remaining notes are on the crystal's structure and ground state.", "r²SCAN can choose the wrong magnetic order, or give one to a crystal that really has none."], "caution": "Some of these results are doubtful; see the notes after them.", "structure": {"cell": {"a": 5.638, "b": 5.739, "c": 8.764}, "sites": [["Li", "4c", 0.25, 0.25, 0.25], ["Cu", "4a", 0, 0, 0], ["V", "4e", 0, 0.25, 0.6164], ["O", "8h", 0, 0.0137, 0.7269], ["O", "8i", 0.2366, 0.25, -0.001]], "relaxed_in": "r²SCAN", "starting_structure": "a measured one from the Crystallography Open Database"}, "values": {"conductivity_W_per_m_K": null}, "ground_state": {"method": "r²SCAN", "program": "dft", "energy_above_hull_meV_per_atom": 5, "magnetic_order": "antiferromagnetic"}, "notes_on_the_results": {"notes": ["The conductivity isn't settled, since the calculation gives its phonons a mean width of 10.5% of their frequencies, which is too wide for the method, whose limit is 8%. That width may be the method's error, since the crystal has stiff bonds, with phonons up to 946 cm⁻¹, and where such bonds swing, as in a molecular ion, this method can overstate four-phonon scattering. Without four-phonon scattering, whose calculated rates are unsure once they are so high, the mean width would be 5.1%. The fitted force constants give no imaginary phonon.", "The solution itself came to 2.44 W/(m K), as a mean over directions. That and the figures below may be far off, and count as no values. In our tests, crystals that were too anharmonic mostly came out at 0.4 to 0.9 times their measured conductivities, but CuI at 4 times. The force constants were fitted to the forces in 50 randomly displaced supercells, with Born charges found by perturbation theory with PBEsol+U, on the crystal as relaxed in that, with a U of 7 eV on Cu and 2.4 eV on V.", "By direction, the solution came to 3.57 W/(m K) along a, 2.64 along b and 1.12 along c.", "The forces are those of the antiferromagnetic state that was calculated, at 0 K. Its spins then have less symmetry than the crystal, so the fit averages the force constants over their domains, and misses the harmonic forces by 1.0%. Heat that the spins carry is left out, and so is their scattering of phonons. That scattering would lower the lattice's part, above all where the spins are disordered. In our test at 300 K, MnF₂, MnO and MnTe, and NiO and Fe₂O₃ with a U, came out at 0.7 to 1.4 times their measured conductivities, but Cr₂O₃ at 3.4 times.", "The heat capacity is 3.75 MJ/(m³ K). In displacements as large as classical thermal motion's, the cubic forces are 23% of the harmonic ones. The strongest bonds set that figure, which says little of a loosely held atom. Over all the modes, most of which carry little heat, the phonons' widths are on average 10.5% of their frequencies, and would be 5.1% without four-phonon scattering. Four-phonon collisions make 23% of the scattering of those that carry the heat.", "Half of the heat is carried by phonons below 93 cm⁻¹, and nine tenths below 653, in a spectrum that reaches 946 and whose widest gap runs from 524 to 595. Half is carried by free paths of over 3.3 nm, in modes that hold 1.6% of the heat capacity. Half is carried by phonons that are faster than 3.2 km/s, and half by those that live longer than 1.1 ps. These medians follow whichever modes still carry the heat, so more scattering can raise them. Those figures are of the mean over directions. In the worst one, half of the heat is carried by modes that hold 0.20% of the heat capacity, and the carriers' velocities have a median component that way of 2.3 km/s, and their lifetimes a median of 1.9 ps. In the best, those are 0.84%, 2.9 km/s and 1.2 ps.", "By frequency, in steps of 100 cm⁻¹ from zero, the shares of the heat are 53, 20, 5, 5, 5, 0, 6 and 3%, with 4% above 800. By branch, counted from the lowest at each wavevector, the first 6 carry 13, 26, 16, 4, 3 and 4%, and the other 36 together 34%.", "These are the 8 modes with the largest shares of the heat on this mesh of 490 wavevectors, each with its number of equivalent wavevectors, its frequency, speed and lifetime, and their joint share: branch 3 at q = (1/7, 0, 0), ×2, 64 cm⁻¹, 7.3 km/s, 7.6 ps, 5.3%; branch 2 at q = (1/7, 1/7, 0), ×4, 51 cm⁻¹, 4.2 km/s, 9.8 ps, 3.6%; branch 2 at q = (1/7, 1/7, 1/5), ×8, 57 cm⁻¹, 4.0 km/s, 5.3 ps, 3.2%; branch 2 at q = (1/7, 0, 0), ×2, 32 cm⁻¹, 3.8 km/s, 16 ps, 2.9%; branch 2 at q = (0, 0, 1/5), ×2, 27 cm⁻¹, 3.5 km/s, 20 ps, 2.9%; branch 3 at q = (1/7, 0, 1/5), ×4, 75 cm⁻¹, 6.6 km/s, 2.9 ps, 2.7%; branch 1 at q = (1/7, 1/7, 0), ×4, 41 cm⁻¹, 3.5 km/s, 5.6 ps, 1.5%; branch 3 at q = (1/7, 1/7, 1/5), ×8, 88 cm⁻¹, 5.7 km/s, 1.2 ps, 1.4%. The modes nearest Γ also stand for the longer waves that the mesh misses, so their shares, and those of the lowest frequencies, depend on the mesh. The four-phonon rates are sampled at random, so the lifetime and share of a mode that is scattered mostly that way can be far off.", "It would be 31% higher without four-phonon scattering, the same with one isotope of each element, and the same by relaxation times. Tunnelling between modes gives 27% of it, or 0.65 W/(m K), which is left out of the shares of the heat above. Our own correction for the longest sound waves, which phono3py's mesh samples poorly, gives 9% of the conductivity. In grains of 100 nm, whose walls scatter every phonon, it is 2.24 W/(m K), or 92% as much. That includes 0.66 W/(m K) of tunnelling, which was calculated again with the walls' scattering added to the modes' widths. Of the heat in those grains, tunnelling aside, half is carried below 118 cm⁻¹ and nine tenths below 666, and the lowest three branches carry 50%. With tunnelling, the conductivity within such a grain is 3.21 W/(m K) along a, 2.51 along b and 1.00 along c. Tunnelling isn't calculated again for the mean values without four-phonon scattering and with one isotope of each element, but is held at 0.65 W/(m K).", "By the fitted force constants, the lowest optical mode at Γ is 107 cm⁻¹, moving the atoms mostly along c, with 97% of its kinetic energy on Cu; and the lowest mode of the waves that double the cell, at the zone-boundary point q = (0, 0, 1), is 70 cm⁻¹, with 51% of its kinetic energy on Cu, 26% on O (13% on O1 and 12% on O2) and 23% on V. A mode can be low because its atoms are heavy, so these shares needn't show which atom is held most loosely.", "At 600 K its phonons are strongly damped. Heat then also shifts their frequencies, which is left out, and can change the value by a third or more. The widths and the four-phonon share may be too high, and the conductivity too low, since the crystal has stiff bonds, with phonons up to 946 cm⁻¹, and where such bonds swing, as in a molecular ion, this method can overstate four-phonon scattering.", "A separate calculation of its harmonic spectrum, by frozen waves, found no imaginary mode at its own wavevectors.", "The remaining notes are on the crystal's structure and ground state.", "Learned potentials relaxed some other structures of this formula and put them higher, and DFT didn't calculate them, so one may still be lower.", "Without a U, the gap in r²SCAN of a compound with moments on an open d shell can be several times too narrow."]}, "run_times": {"this_property": ["Drawing of randomly displaced supercells: 3 s on 4 vCPUs (AMD EPYC).", "r²SCAN single point, 54 runs (spin-polarised): from 22 s (84 atoms, 2×2×2 k-mesh) to 3.0 min (140 atoms, 12 k-points) on 16 vCPUs, summing to 55 min.", "PBEsol+U single point, 2 runs (28 atoms, 32 k-points, spin-polarised): 26 to 27 s each on 4 vCPUs (AMD EPYC).", "PBEsol+U single point (28 atoms, 160 k-points, spin-polarised): 18 s on 16 vCPUs (AMD EPYC).", "PBEsol+U search for the lowest filling of the orbitals (28 atoms, 15 k-points, spin-polarised, light settings): 37 s on 4 vCPUs (AMD EPYC).", "PBEsol+U relaxation (28 atoms, 32 k-points, spin-polarised, 6 steps): 13 s on 16 vCPUs (AMD EPYC).", "PBEsol+U single point with band energies, 2 runs (28 atoms, 160 k-points, spin-polarised): 60 s (bands at 25 k-points) and 61 s (bands at 80 k-points) on 16 vCPUs (Intel Xeon).", "PBEsol+U DFPT permittivity and Born charges with their ground state (28 atoms, 64 k-points, further k-points of its own for the field's response, spin-polarised): 59 s on 16 vCPUs (AMD EPYC).", "phono3py and FourPhonon, phonon Boltzmann transport with three-phonon scattering and randomly sampled four-phonon processes, after a fit of force constants to given forces (14 atoms, 490 three-phonon q-points): 3.0 min on 16 vCPUs (AMD EPYC).", "Together these used 16 vCPU-hours."]}}